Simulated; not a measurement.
{"formula": "TlC3H2Se", "space_group": "P-1", "property": "band gap under pressure", "method": {"name": "r²SCAN, from cells of slightly less and more volume with the shape and atoms relaxed, at 0 K", "program": "dft", "known_error": "In our tests of r²SCAN on nine mostly stiff crystals without moments, the gap's dE/d ln V was on average 1.0 eV from the measured one and its dE/dP 7 meV per GPa, though a soft crystal's error per GPa can be many times that."}, "notes": ["The slopes leave out spin–orbit coupling, which can change them.", "The remaining notes are on the crystal's structure and ground state.", "The gap in r²SCAN is typically 20 to 30% too narrow, by our tests.", "With spin–orbit coupling a gap in r²SCAN is usually too narrow, so it needn't be nearer the real one than the gap without."], "structure": {"cell": {"a": 6.749, "b": 7.004, "c": 9.885, "alpha": 71.04, "beta": 86.13, "gamma": 88.98}, "sites": [["Tl", "2i", 0.0511, 0.1006, 0.1414], ["Tl", "2i", 0.4837, 0.4019, 0.852], ["C", "2i", 0.0201, 0.519, 0.3531], ["C", "2i", 0.1164, 0.3635, 0.5962], ["C", "2i", 0.1361, 0.3817, 0.4516], ["C", "2i", 0.3615, 0.8668, 0.5905], ["C", "2i", 0.3793, 0.8878, 0.4453], ["C", "2i", 0.4819, 0.9782, 0.6476], ["H", "2i", 0.2088, 0.2561, 0.67], ["H", "2i", 0.2518, 0.7623, 0.6594], ["H", "2i", 0.2423, 0.287, 0.4163], ["H", "2i", 0.2845, 0.7975, 0.4054], ["Se", "2i", 0.0479, 0.5431, 0.1538], ["Se", "2i", 0.4515, 0.9539, 0.8468]], "relaxed_in": "r²SCAN", "starting_structure": "a measured one from the Crystallography Open Database"}, "values": {"gap_slope_with_pressure_meV_per_GPa": -106, "gap_slope_with_log_volume_eV": 1.66, "least_direct_gap_slope_with_log_volume_eV": 1.13, "hydrostatic_bulk_modulus_GPa": 15.6}, "ground_state": {"method": "r²SCAN", "program": "dft", "energy_above_hull_meV_per_atom": 188, "band_gap_eV": 1.75, "band_gap_with_spin_orbit_eV": 1.46, "magnetic_order": "none"}, "notes_on_the_results": {"notes": ["With 2% less and more volume (steps of 0.02 in ln V), and the shape and atoms relaxed, the pressure changes by +0.34 and −0.29 GPa, which is a bulk modulus of 15.6 GPa. Each 1% of volume changes a by 0.31%, b by 0.55% and c by 0.14%, and the angles too.", "The r²SCAN gap changes by −32 meV when squeezed and by +34 meV when stretched, so dE/d ln V is 1.66 eV and dE/dP is −106.4 meV per GPa.", "The least direct gap changes by −23 meV when squeezed and by +22 meV when stretched, so its dE/d ln V is 1.13 eV and its dE/dP is −72.4 meV per GPa."]}, "run_times": {"this_property": ["r²SCAN relaxation in a fixed cell, 11 runs (28 atoms, 96 k-points): from 30 s (3 steps) to 55 s (5 steps) on 16 vCPUs, summing to 7.6 min.", "r²SCAN single point with band energies, 3 runs (28 atoms, 24 k-points): from 14 s (bands at 54 k-points) to 19 s (bands at 78 k-points) on 16 vCPUs (AMD EPYC), summing to 50 s.", "Together these used 2.3 vCPU-hours."]}}